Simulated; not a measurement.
{"formula": "Rb3Na2ReO6", "space_group": "C2/m", "property": "relaxed structure and formation energy", "method": {"name": "r²SCAN", "program": "dft", "known_error": "On oxides and halides in our tests, it missed measured formation enthalpies by 0.07 eV per atom and volumes by 1% on average. Its competing phases and elements may have used any of our builds. Put on one zero, their energies agreed within 0.13 meV per atom in nine of ten, but about one magnetic run in fifty ended in another state."}, "notes": ["A learned potential took the relaxation's first steps, and DFT finished it. No distortion of lower symmetry was looked for, except any that an order of spins or orbitals brings, so the crystal may be unstable against one.", "The values with spin–orbit coupling rest on a further run, with no atom moved. All the others leave it out.", "The hull is built from a list of measured and predicted phases of these elements, in the same method. Most of those were relaxed by a learned potential and then loosely by DFT, which in a few left the potential's cell as it was.", "In our tests the cohesive energies of 22 transition metals missed by 0.4 eV per atom on average, and a compound carries its elements' errors in proportion.", "A label such as Rb1 counts that element's sites, in the structure's order.", "The formation energy is relative to bcc Rb, bcc Na, hcp Re and O₂ molecules.", "Our list of phases has no other structure of this formula, so none was compared.", "The gap in r²SCAN is typically 20 to 30% too narrow, by our tests."], "structure": {"cell": {"a": 6.511, "b": 11.657, "c": 5.763, "beta": 104.86}, "sites": [["Rb", "2a", 0, 0, 0], ["Rb", "4h", 0, 0.174, 0.5], ["Na", "4g", 0, 0.3804, 0], ["Re", "2d", 0, 0.5, 0.5], ["O", "4i", 0.3086, 0, 0.7002], ["O", "8j", 0.1616, 0.3851, 0.6973]], "relaxed_in": "r²SCAN", "before_relaxation": {"source": "a calculated one from the Open Quantum Materials Database", "space_group": "C2/m", "cell": {"a": 6.501, "b": 11.399, "c": 5.764, "beta": 106.09}, "sites": [["Rb", "2a", 0, 0, 0], ["Rb", "4h", 0, 0.1723, 0.5], ["Na", "4g", 0, 0.3741, 0], ["Re", "2d", 0, 0.5, 0.5], ["O", "4i", 0.3076, 0, 0.7], ["O", "8j", 0.1668, 0.3809, 0.7026]]}}, "values": {"formation_energy_eV_per_atom": -1.793, "energy_above_hull_meV_per_atom": 37, "cohesive_energy_eV_per_atom": 4.21, "band_gap_eV": 2.65, "gap_is_direct": false, "least_direct_gap_eV": 2.77, "density_g_per_cm3": 4.59, "volume_Å3_per_atom": 17.62, "magnetic_order": "none", "formation_energy_with_spin_orbit_eV_per_atom": -1.788, "band_gap_with_spin_orbit_eV": 2.58, "least_direct_gap_with_spin_orbit_eV": 2.71, "dimensions_of_bonding": 3, "is_polar": false, "nearest_neighbours_Å": {"Re–O": 1.89, "Na–O": 2.26, "Rb–O": 2.78}, "neighbours": {"Rb1": "6 O (4 at 2.78 and 2 at 2.97 Å)", "Rb2": "6 O (2 at 2.80, 2 at 2.81 and 2 at 2.88 Å)", "Na": "4 O (2 at 2.26 and 2 at 2.32 Å) [NaO₄, with angles of 71, 106, 107 and 177°]", "Re": "6 O (4 at 1.89 and 2 at 1.90 Å) [ReO₆ octahedron]", "O1": "1 Re at 1.90 Å, 2 Na at 2.32 Å and 3 Rb (2 at 2.88 and 1 at 2.97 Å)", "O2": "1 Re at 1.89 Å, 1 Na at 2.26 Å and 3 Rb (1 at 2.78, 1 at 2.80 and 1 at 2.81 Å)"}, "shortest_distances_of_other_pairs_Å": {"Na–Na": 2.79, "Na–Re": 3.2, "Rb–Rb": 3.52, "Rb–Na": 3.54, "Rb–Re": 3.75}, "lowest_mixture_of_other_formulas": [{"formula": "Rb5ReO6", "space_group": "C2/m", "share_of_atoms": 0.6, "formation_energy_eV_per_atom": -1.776, "structure_is_by_analogy": true}, {"formula": "Na5ReO6", "space_group": "C2/m", "share_of_atoms": 0.4, "formation_energy_eV_per_atom": -1.912, "structure_is_from": "the Materials Project"}], "energy_above_that_mixture_meV_per_atom": 37}, "notes_on_the_results": {"notes": ["Through its 4 O, Na shares edges with 1 Na and 2 Re. Through its 6 O, Re shares edges with 4 Na. That count leaves out Rb.", "No moments survive from a start with parallel spins.", "The band gap is indirect, from the zone-boundary point k = (0, 0, 0.5) to the zone-boundary point k = (0.5, 0.5, −0.5). The least direct gap lies at Γ. Here k is in the reciprocal axes of the conventional cell."]}, "run_times": {"relaxation_and_ground_state": ["The learned potential PET-MAD, first guess at the structure, which DFT may not use (12 atoms): 15 s on 4 vCPUs (Intel Xeon).", "r²SCAN single point, 3 runs (12 atoms): from 10 s (30 k-points) to 23 s (192 k-points) on 4 vCPUs (Intel Xeon), summing to 50 s.", "r²SCAN relaxation (12 atoms, 45 k-points, 4 steps): 15 s on 4 vCPUs (Intel Xeon).", "r²SCAN single point with band energies (12 atoms, 45 k-points, bands at 94 k-points): 8 s on 16 vCPUs (Intel Xeon).", "r²SCAN single point with band energies, 2 runs (12 atoms, 45 k-points): 12 s (bands at 15 k-points) and 18 s (bands at 51 k-points) on 4 vCPUs (Intel Xeon).", "r²SCAN+SOC single point with band energies (12 atoms, 30 k-points, bands at 9 k-points): 7 s on 16 vCPUs (Intel Xeon).", "Together these used 11 vCPU-minutes."]}}